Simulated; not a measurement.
{"formula": "Mo2Te3Se", "space_group": "P-6m2", "property": "band gap", "method": {"name": "HSE06, without phonons or spin–orbit coupling, but for the values that name the coupling", "program": "dft", "known_error": "In our tests on 27 semiconductors to which it gave under 1 eV, HSE06 missed the measured gap by 0.2 eV on average."}, "notes": ["The change that spin–orbit coupling makes to the gap is from HSE06 made self-consistent with it.", "In our tests on 16 gaps under 4 eV, HSE06 with the coupling was 0.2 eV narrower than measured on average, and it can be 1 eV narrower in an ionic crystal."], "values": {"band_gap_eV": 0.52, "gap_type": "direct", "valence_top_at": "K", "conduction_bottom_at": "K", "least_direct_gap_eV": 0.52, "band_gap_with_spin_orbit_eV": 0.38, "least_direct_gap_with_spin_orbit_eV": 0.38}, "structure": {"cell": {"a": 3.479, "c": 27.843}, "sites": [["Mo", "1a", 0, 0, 0], ["Mo", "1b", 0, 0, 0.5], ["Mo", "2h", "1/3", "2/3", 0.2429], ["Te", "2g", 0, 0, 0.1776], ["Te", "2g", 0, 0, 0.3082], ["Te", "2h", "1/3", "2/3", 0.4347], ["Se", "2h", "1/3", "2/3", 0.0576]], "relaxed_in": "r²SCAN+rVV10", "starting_structure": "a calculated one from the Alexandria database"}, "ground_state": {"method": "r²SCAN+rVV10", "program": "dft", "energy_above_hull_meV_per_atom": 23, "band_gap_eV": 0.31, "band_gap_with_spin_orbit_eV": 0.24, "magnetic_order": "none"}, "notes_on_the_results": {"notes": ["The coupling changes the ground state's gap by at most a third, and on average narrows its direct gaps by under a third of the least one, so the bands are taken not to be inverted by it.", "The remaining notes are on the crystal's structure and ground state.", "The crystal's relaxation began in space group P3m1 with 12 atoms in the primitive cell, and ended within 0.03 Å of the higher symmetry of space group P-6m2."]}, "run_times": {"this_property": ["HSE06 single point with band energies, 2 runs (12 atoms): 46 s (49 k-points, bands at 6 k-points) and 54 s (64 k-points, bands at 5 k-points) on 16 vCPUs (AMD EPYC).", "HSE06 single point, 2 runs (12 atoms): 28 s (49 k-points) and 35 s (64 k-points) on 16 vCPUs (AMD EPYC).", "HSE06+SOC single point with band energies, 2 runs (12 atoms, 49 k-points): 2.5 min (bands at 1 k-point) and 4.7 min (bands at 3 k-points) on 32 vCPUs (AMD EPYC).", "Together these used 4.6 vCPU-hours."]}}